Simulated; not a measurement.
{"formula": "LiLa2WO6", "space_group": "P2_1/c", "property": "effective masses", "method": {"name": "r²SCAN+U without spin–orbit coupling or phonons, as the bare bands' conductivity masses, averaged over each edge's carriers at 300 K", "program": "The DFT code and BoltzTraP2 26.3.1"}, "notes": ["A carrier's mass is the harmonic mean over directions.", "The distance to the next band is the least at one k-point, among the states within 0.1 eV of the edge.", "Spin–orbit coupling on its heavy atoms can change the masses markedly.", "The moments are held in their order, which a real crystal may have lost at 300 K. Another order, even of nearly the same energy, can halve or double a heavy mass.", "Values are capped at 50 mₑ. A heavier mass is only rough, and the interpolation's noise can make it far too light.", "These masses can depend strongly on the U, and with the same U two codes differed by a quarter in one of our tests. Real carriers in such a crystal may hop as small polarons, which are left out.", "Coordinates of k are in the reciprocal axes of the conventional cell.", "The remaining notes are on the crystal's structure and ground state.", "The gap in r²SCAN+U may be too narrow, but a U on Mo or W can also open a gap in a crystal that is really a metal.", "The magnetic orders were compared without spin–orbit coupling, which is strong on W, and can change which is lowest.", "r²SCAN+U can choose the wrong magnetic order, or give one to a crystal that really has none.", "A U can give moments to a compound with one d electron that really has none, as it does the metal SrVO₃, and VO₂, whose ions really pair."], "caution": "Some of these results are doubtful; see the notes after them.", "structure": {"cell": {"a": 5.643, "b": 5.664, "c": 9.716, "beta": 125.35}, "sites": [["Li", "2a", 0, 0, 0], ["La", "4e", 0.2403, 0.0546, 0.7485], ["W", "2d", 0.5, 0, 0.5], ["O", "4e", 0.1705, 0.1884, 0.4583], ["O", "4e", 0.255, 0.718, 0.4472], ["O", "4e", 0.3488, 0.0158, 0.2586]], "relaxed_in": "r²SCAN+U (U = 3 eV on W)", "starting_structure": "a calculated one from the Alexandria database"}, "values": {"electron_mass_mₑ": 4.8, "electron_masses_by_direction_mₑ": {"along b": 2.6, "at 27° from [101]": 5.0, "at 8° from [10−1]": 27}, "electron_density_of_states_mass_mₑ": 4.9, "effective_density_of_conduction_states_at_300_K_per_cm3": 2.7e+20, "conduction_bottom_at": "zone-boundary point k = (0.5, 0, 0)", "distance_to_the_next_conduction_band_of_its_spin_eV": 0.11, "hole_mass_mₑ": 15, "hole_masses_by_direction_mₑ": {"along b": 9.1, "at 16° from the normal to the bc plane": 13, "at 16° from c": "over 50"}, "hole_density_of_states_mass_mₑ": 14, "effective_density_of_valence_states_at_300_K_per_cm3": 1.3e+21, "valence_top_at": "zone-boundary point k = (0.5, 0.5, 0)", "distance_to_the_next_valence_band_of_its_spin_eV": 2.41}, "ground_state": {"method": "r²SCAN+U", "program": "dft", "energy_above_hull_meV_per_atom": 26, "magnetic_order": "antiferromagnetic"}, "notes_on_the_results": {"notes": ["Holes, whose edge lies at the zone-boundary point k = (0.5, 0.5, 0): 9.12 mₑ along b, 13.3 at 16° from the normal to the bc plane and 68 at 16° from c, with a harmonic mean of 15.0. Their density-of-states mass, with all bands and valleys, is 13.7 mₑ. At the edge's own wavevector, the next band of its spin lies 2.50 eV lower. Among the states within 0.1 eV of the edge, that vertical distance falls to about 2.41 eV.", "The remaining notes are on the crystal's structure and ground state.", "The lowest calculated mixture of competing phases rests on the fitted energy of W, with which that metal's compounds are usually off by 0.1 eV for each of its atoms, and seldom by over 0.3. Alloys and other metal-rich compounds of W are left out in r²SCAN+U, and one of them might lower the mixture."], "on_the_method": {"known_error": "We have no test on magnets or on bands as narrow as its electrons' and holes', whose masses depend strongly on the functional and the U, and whose real carriers often hop as small polarons."}}, "run_times": {"this_property": ["r²SCAN+U single point with band energies, 6 runs (20 atoms, 150 k-points, spin-polarised): from 30 s (bands at 1 k-point) to 2.0 min (bands at 320 k-points) on 16 vCPUs (Intel Xeon), summing to 7.5 min.", "BoltzTraP2, band interpolation and Boltzmann transport (20 atoms, 8 bands, 466 irreducible k-points): 6 s on 4 vCPUs (AMD EPYC).", "Together these used 2.0 vCPU-hours."]}}